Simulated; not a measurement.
{"formula": "K2V3O8", "space_group": "P4bm", "property": "lattice thermal conductivity", "of": {"temperature_K": 600}, "method": {"name": "the phonons' Boltzmann equation by relaxation times, with three-phonon and isotope scattering but none by spins, and wave-like tunnelling between branches, on forces from r²SCAN+U", "program": "The DFT code and phono3py 4.13, with our own scripts for the force constants", "known_error": "In our tests near 300 K, some in PBEsol, crystals that were too anharmonic for this method or had imaginary modes came out at 0.3 to 4 times the measured value."}, "notes": ["The crystal is taken as perfectly ordered, and any mixing of its elements on one kind of site, as in a solid solution, would usually lower the conductivity, and greatly if their masses differ widely.", "The forces are those of the ferromagnetic state that was calculated, at 0 K. Heat that the spins carry is left out, and so is their scattering of phonons. That scattering would lower the lattice's part, above all where the spins are disordered. In our test at 300 K, MnF₂, MnO and MnTe, and NiO and Fe₂O₃ with a U, came out at 0.7 to 1.4 times their measured conductivities, but Cr₂O₃ at 3.4 times.", "An element's sites are numbered in the order in which the structure lists them.", "Wavevectors q are in the reciprocal axes of the conventional cell.", "The remaining notes are on the crystal's structure and ground state.", "r²SCAN+U can choose the wrong magnetic order, or give one to a crystal that really has none.", "A U can give moments to a compound with one d electron that really has none, as it does the metal SrVO₃, and VO₂, whose ions really pair."], "caution": "Some of these results are doubtful; see the notes after them.", "structure": {"cell": {"a": 8.872, "c": 5.282}, "sites": [["K", "4c", 0.1691, 0.6691, 0], ["V", "2a", 0, 0, 0.461], ["V", "4c", 0.3659, 0.8659, 0.4685], ["O", "2a", 0, 0, 0.7639], ["O", "2b", 0.5, 0, 0.3465], ["O", "4c", 0.3693, 0.8693, 0.7777], ["O", "8d", 0.0866, 0.1921, 0.3533]], "relaxed_in": "r²SCAN+U (U = 1 eV on V)", "starting_structure": "a calculated one from the Materials Project"}, "values": {"conductivity_W_per_m_K": null}, "ground_state": {"method": "r²SCAN+U", "program": "dft", "energy_above_hull_meV_per_atom": 0, "magnetic_order": "ferromagnetic", "kind_of_order_is_decided_in_this_method": false}, "notes_on_the_results": {"notes": ["The conductivity isn't settled, since the fitted force constants give imaginary phonons, among them one of 27i cm⁻¹ at q = (1/3, 1/3, 1/2) (in the Brillouin zone of P4bm), moving the atoms mostly perpendicular to c, with 54% of its kinetic energy on O (37% on O4), 24% on K and 23% on V (15% on V2), so the crystal may be unstable at 0 K in this method, though the error from the fit or the k-points can be as large in a soft mode.", "With the imaginary modes simply left out, phono3py gives 0.98 W/(m K) at 600 K, as a mean over directions, with principal values from 0.51 to 1.2. That is by relaxation times and tunnelling, and without four-phonon scattering. It may be far off, and counts as no value. In our test in DFT, five real crystals with modes of up to 110i cm⁻¹ came out at 0.3 to 1.9 times their measured conductivities.", "In its harmonic spectrum, by frozen waves, a mode at Γ or on the zone's boundary is too soft, beside the calculation's noise, to be sure of its frequency or that it's real.", "The remaining notes are on the crystal's structure and ground state.", "The magnetic order is undecided, since the lowest states are too close to rank with confidence."]}, "run_times": {"this_property": ["Drawing of randomly displaced supercells: 3 s on 4 vCPUs (AMD EPYC).", "r²SCAN+U single point, 8 runs (spin-polarised): from 4 s (78 atoms, 2×2×2 k-mesh) to 5 s (78 atoms, 6 k-points) on one H100 GPU, summing to 35 s.", "r²SCAN+U single point, 30 runs (spin-polarised): from 34 s (78 atoms, 2×2×2 k-mesh) to 4.0 min (130 atoms, 4 k-points) on 16 vCPUs, summing to 51 min.", "r²SCAN+U single point, 20 runs (spin-polarised): from 77 s (78 atoms, 6 k-points) to 22 min (130 atoms, 4 k-points) on 4 vCPUs, summing to 70 min.", "PBEsol+U single point, 3 runs (26 atoms, spin-polarised): from 21 s (24 k-points) to 48 s (90 k-points) on 4 vCPUs (Intel Xeon), summing to 92 s.", "PBEsol+U search for the lowest filling of the orbitals (26 atoms, 8 k-points, spin-polarised, light settings): 18 s on 4 vCPUs (Intel Xeon 6975P-C).", "PBEsol+U relaxation (26 atoms, 24 k-points, spin-polarised, 6 steps): 94 s on 4 vCPUs (Intel Xeon Platinum 8259CL).", "PBEsol+U single point with band energies (26 atoms, 90 k-points, bands at 27 k-points, spin-polarised): 22 s on 16 vCPUs (AMD EPYC).", "PBEsol+U single point with band energies (26 atoms, 90 k-points, bands at 19 k-points, spin-polarised): 74 s on 4 vCPUs (Intel Xeon 6975P-C).", "PBEsol+U DFPT permittivity and Born charges with their ground state (26 atoms, 45 k-points, 96-point k-mesh for the field's response in a reduced basis, spin-polarised): 9.1 min on 16 vCPUs (Intel Xeon).", "phono3py, harmonic phonons, after a fit of force constants to given forces (26 atoms, 225 q-points): 90 s on 16 vCPUs (AMD EPYC).", "phono3py, phonon Boltzmann transport by relaxation times with three-phonon scattering, after a fit of force constants to given forces (26 atoms, 225 q-points): 1.7 min on 16 vCPUs (AMD EPYC).", "Together these used 22 vCPU-hours and 35 s of an H100."]}}